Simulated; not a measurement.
{"material": "amorphous SiO₂/largely crystalline HfO₂ with an oxide layer of 75% B and 25% Ga", "family": "dipole layers between amorphous silica and largely crystalline hafnia", "design": {"dopant": "B", "codopant": "Ga", "share": 25}, "added_cations_1e14_per_cm2": {"B": 5.44, "Ga": 1.81}, "method": "Learned potentials made this structure. NEP89 quenched the two films, and PET-MAD relaxed them, and then, with every mass set to 25 u, melted the middle of the stack at 5000 K, held it at 3200 K for 4.5 ps, cooled it to 1400 K in 9 ps and then to 100 K, and relaxed it. r²SCAN at 500 eV (PAW, Γ point, dipole correction) then relaxed it for up to 12 steps, towards 0.12 eV/Å. Atoms tagged 0 stayed where the potentials put them, and those tagged 2 moved as one body. The undoped stacks' and crystalline oxides' values were calculated beforehand in the DFT code, with the same PAW files. A threshold shift is the vacuum step of a blank, which is the same stack with a layer of HfO₂, less this stack's.", "check_against_measurements": "This method missed its check: for six elements, differences between mean shifts were 0.32 V off, where 0.25 was allowed and predicting no change gives 0.44. That supports a large change's direction, and not its size. The other quantities are unchecked. No measured shift was compared for B. No measured shift was compared for Ga.", "limits": "There is no silicon channel, gate metal or fixed charge, and the layer was put at the interface by hand. The potentials have no explicit long-range electrostatics. PET-MAD's energies favour large dipoles more than r²SCAN's do, so it probably exaggerates differences between layers. The slab's free faces can set its gap. The melt's height is fixed by an assumed volume for each oxide, which the added thickness mostly repeats.", "note": "This is one small glass. Its step scatters from glass to glass by 0.6 to 1.2 V, depending on the layer, so only the mean of many is a prediction. A state's shares are as the DFT code divides it among the atoms, and another division would give other shares.", "zero_of_the_shifts": "The blank only adds HfO₂ to HfO₂, which should shift nothing, yet its vacuum step lies 0.26 ± 0.05 V from that of the stack with no layer, for an unknown cause. So the zero of these shifts is unsure by about that much, and those from the blank were mostly more negative than the measured ones.", "threshold_shift_of_all_cells_V": {"mean": 0.026, "standard_error": 0.08, "cells": 128, "mean_from_the_stack_with_no_layer": 0.29}, "r2SCAN": {"vacuum_step_hafnia_less_silica_eV": 0.498, "slab_gap_eV": 3.624, "highest_filled_state_shares": {"O": 0.96, "Si": 0.0, "Hf": 0.04, "Ga": 0.0, "B": 0.0}, "lowest_empty_state_shares": {"O": 0.67, "Si": 0.26, "Hf": 0.0, "Ga": 0.06, "B": 0.01}, "threshold_shift_V": -1.232, "largest_force_left_eV_per_angstrom": 0.088, "dopants": {"B": {"effective_coordination_number": 3.12, "oxygen_bond_angstrom": 1.392, "share_of_its_oxygens_on_Si": 0.06, "share_of_its_oxygens_on_Hf": 0.71}, "Ga": {"effective_coordination_number": 3.48, "oxygen_bond_angstrom": 1.813, "share_of_its_oxygens_on_Si": 0.29, "share_of_its_oxygens_on_Hf": 0.43}}, "Si_O_Si_bridges": 45, "oxygens_on_one_Si": 5, "O_O_bonds": 0}, "structure_from_the_learned_potentials": {"cell_angstrom": [10.5, 10.5, 29.0], "elements": "O O Si O O O O O O O Si O O O Si Si O O Si Si O O Si Si O O Si O Si Si O Si Si Si Si Si O Si Si O Si O Si O O O O O Si O O O O O O Si O O O O O O O Si O O Si O O O O O O Hf Hf Hf O O O Hf O O O O O Hf O O O Hf Hf Hf O O O Hf O O O O O Hf O O O O O O O Hf O O O O Hf O Hf O O Hf Hf O O O Hf O O O O O Hf O Hf Hf Hf Hf O Hf O O O Hf O Hf Ga Ga B O B B O O O O O O O O B O B O O B", "tags": "10100010110100101111011010000011100011111111101011110000100000100001011122112221211122111112122221211212212122121111121221112222222111121112222111111111111111111111", "positions_angstrom": [[8.482, 8.951, 10.139], [10.096, 2.97, 6.261], [1.086, 9.864, 11.469], [10.276, 7.886, 8.384], [8.275, 9.634, 7.741], [0.673, 5.413, 7.502], [8.066, 4.638, 10.722], [6.567, 9.819, 5.596], [1.076, 6.219, 9.912], [0.886, 0.809, 12.208], [7.968, 6.648, 6.61], [6.536, 5.159, 16.139], [10.433, 0.871, 7.805], [6.603, 4.826, 8.602], [8.096, 5.614, 12.158], [10.237, 1.318, 6.251], [4.599, 2.938, 13.581], [6.818, 0.141, 14.554], [7.353, 0.455, 13.115], [2.074, 5.409, 10.892], [8.426, 7.992, 5.754], [3.765, 1.904, 11.283], [5.062, 2.424, 12.161], [3.906, 7.888, 8.16], [3.152, 6.494, 11.418], [9.047, 0.356, 5.626], [1.273, 0.52, 8.636], [5.052, 3.951, 6.78], [8.095, 9.594, 6.128], [8.754, 8.41, 8.692], [5.569, 3.676, 11.105], [3.636, 8.062, 11.265], [3.171, 2.598, 9.95], [2.573, 0.771, 6.096], [4.541, 2.48, 7.231], [5.128, 10.182, 6.261], [2.482, 9.109, 11.745], [10.206, 1.855, 12.551], [8.805, 8.65, 11.677], [8.685, 7.053, 11.844], [6.629, 3.912, 9.952], [4.904, 8.154, 12.251], [0.228, 4.639, 13.36], [2.797, 4.167, 10.152], [1.168, 4.805, 12.074], [2.347, 10.496, 7.532], [6.288, 1.335, 12.218], [4.578, 6.407, 8.011], [8.959, 3.266, 10.051], [9.921, 2.67, 11.146], [6.618, 5.687, 12.681], [7.533, 2.568, 9.699], [7.896, 7.128, 8.179], [5.435, 1.147, 6.943], [3.135, 2.264, 6.435], [9.962, 4.317, 7.223], [7.715, 9.486, 12.478], [4.354, 2.448, 8.838], [2.32, 7.533, 7.921], [6.473, 6.124, 6.253], [8.878, 5.3, 6.5], [1.109, 0.936, 5.416], [4.039, 8.377, 9.709], [0.96, 6.769, 8.396], [9.624, 3.639, 8.67], [4.681, 8.892, 7.146], [5.628, 5.337, 7.403], [1.862, 1.858, 9.359], [3.78, 10.468, 5.337], [10.343, 8.985, 11.994], [0.708, 5.697, 14.451], [0.953, 10.014, 9.847], [5.759, 5.691, 21.652], [7.014, 2.189, 23.234], [2.719, 4.277, 17.531], [7.172, 0.401, 16.519], [8.482, 5.693, 21.839], [5.76, 2.189, 21.652], [5.722, 0.44, 23.609], [0.85, 2.092, 19.626], [5.72, 7.446, 23.608], [1.847, 3.921, 19.329], [2.987, 0.984, 14.751], [6.952, 1.795, 18.114], [0.467, 3.941, 23.6], [9.598, 7.441, 22.127], [9.145, 4.823, 13.061], [0.021, 8.878, 17.837], [6.664, 4.186, 18.682], [5.398, 2.311, 19.256], [0.062, 2.401, 16.035], [7.016, 9.188, 23.234], [4.943, 0.376, 16.53], [3.234, 2.192, 21.848], [5.762, 9.186, 21.65], [9.596, 3.941, 22.126], [0.468, 0.44, 23.601], [0.55, 8.081, 14.831], [8.484, 9.19, 21.84], [4.574, 3.986, 20.111], [2.722, 9.902, 16.514], [4.346, 7.444, 22.138], [0.844, 5.336, 17.434], [8.163, 7.439, 23.657], [2.908, 3.941, 23.66], [6.863, 7.257, 19.14], [5.72, 3.943, 23.609], [9.873, 3.905, 20.054], [8.161, 3.941, 23.652], [1.759, 9.19, 23.234], [9.782, 7.543, 19.928], [0.466, 7.441, 23.601], [10.002, 0.369, 20.055], [0.792, 0.384, 15.521], [5.665, 5.64, 19.509], [7.266, 9.61, 18.341], [7.478, 3.504, 16.894], [0.51, 5.685, 21.644], [9.155, 5.855, 18.136], [1.76, 5.689, 23.232], [7.015, 5.691, 23.233], [1.984, 7.299, 19.426], [4.915, 0.452, 19.942], [4.95, 6.542, 14.978], [9.597, 0.442, 22.128], [3.232, 9.194, 21.848], [2.908, 0.442, 23.663], [3.232, 5.693, 21.846], [0.507, 2.189, 21.646], [8.163, 0.44, 23.655], [4.348, 0.442, 22.139], [0.095, 2.013, 17.869], [8.633, 7.942, 18.128], [0.84, 9.399, 19.597], [5.675, 9.133, 19.397], [4.348, 3.944, 22.137], [0.235, 2.979, 13.681], [4.244, 2.376, 15.548], [8.543, 9.235, 16.312], [0.509, 9.186, 21.646], [8.48, 2.19, 21.84], [1.761, 2.191, 23.232], [2.906, 7.441, 23.661], [0.281, 5.558, 19.463], [5.436, 6.865, 13.344], [10.36, 9.319, 16.01], [4.047, 9.929, 16.958], [4.353, 7.471, 20.022], [9.923, 5.446, 16.945], [0.171, 6.828, 15.1], [2.012, 0.456, 19.473], [4.213, 4.545, 15.996], [4.038, 2.662, 17.806], [9.73, 6.597, 16.072], [4.41, 8.998, 17.884], [6.217, 2.488, 15.776], [8.819, 1.241, 13.046], [3.8, 5.973, 18.404], [5.276, 5.399, 15.71], [9.451, 4.182, 16.366], [2.222, 0.254, 15.548], [8.647, 1.73, 16.068], [2.019, 3.101, 16.079], [3.269, 6.971, 19.224]]}, "structure_after_r2SCAN": {"cell_angstrom": [10.5, 10.5, 29.0], "elements": "O O Si O O O O O O O Si O O O Si Si O O Si Si O O Si Si O O Si O Si Si O Si Si Si Si Si O Si Si O Si O Si O O O O O Si O O O O O O Si O O O O O O O Si O O Si O O O O O O Hf Hf Hf O O O Hf O O O O O Hf O O O Hf Hf Hf O O O Hf O O O O O Hf O O O O O O O Hf O O O O Hf O Hf O O Hf Hf O O O Hf O O O O O Hf O Hf Hf Hf Hf O Hf O O O Hf O Hf Ga Ga B O B B O O O O O O O O B O B O O B", "tags": "10100010110100101111011010000011100011111111101011110000100000100001011122112221211122111112122221211212212122121111121221112222222111121112222111111111111111111111", "positions_angstrom": [[8.495, 8.976, 10.13], [10.096, 2.97, 6.261], [1.102, 9.841, 11.461], [10.276, 7.886, 8.384], [8.275, 9.634, 7.741], [0.673, 5.413, 7.502], [8.088, 4.592, 10.709], [6.567, 9.819, 5.596], [1.089, 6.214, 9.902], [0.915, 0.781, 12.198], [7.968, 6.648, 6.61], [6.699, 5.117, 15.993], [10.433, 0.871, 7.805], [6.603, 4.826, 8.602], [8.13, 5.598, 12.128], [10.237, 1.318, 6.251], [4.702, 2.905, 13.577], [6.858, 0.094, 14.549], [7.375, 0.393, 13.106], [2.087, 5.393, 10.876], [8.426, 7.992, 5.754], [3.784, 1.883, 11.281], [5.104, 2.368, 12.158], [3.906, 7.888, 8.16], [3.161, 6.479, 11.398], [9.047, 0.356, 5.626], [1.273, 0.52, 8.636], [5.052, 3.951, 6.78], [8.095, 9.594, 6.128], [8.754, 8.41, 8.692], [5.598, 3.63, 11.094], [3.652, 8.044, 11.262], [3.182, 2.588, 9.962], [2.573, 0.771, 6.096], [4.541, 2.48, 7.231], [5.128, 10.182, 6.261], [2.494, 9.086, 11.727], [10.222, 1.814, 12.535], [8.829, 8.613, 11.659], [8.747, 7.006, 11.73], [6.643, 3.89, 9.94], [4.924, 8.147, 12.231], [0.259, 4.604, 13.329], [2.826, 4.163, 10.129], [1.158, 4.744, 12.005], [2.347, 10.496, 7.532], [6.314, 1.256, 12.179], [4.578, 6.407, 8.011], [8.961, 3.219, 10.037], [9.922, 2.593, 11.109], [6.637, 5.723, 12.594], [7.535, 2.546, 9.644], [7.896, 7.128, 8.179], [5.435, 1.147, 6.943], [3.135, 2.264, 6.435], [9.962, 4.317, 7.223], [7.729, 9.405, 12.488], [4.354, 2.448, 8.838], [2.32, 7.533, 7.921], [6.473, 6.124, 6.253], [8.878, 5.3, 6.5], [1.109, 0.936, 5.416], [4.047, 8.376, 9.702], [0.96, 6.769, 8.396], [9.624, 3.639, 8.67], [4.681, 8.892, 7.146], [5.628, 5.337, 7.403], [1.871, 1.855, 9.354], [3.78, 10.468, 5.337], [10.362, 8.955, 11.972], [0.81, 5.671, 14.368], [0.964, 10.002, 9.835], [5.92, 5.68, 21.628], [7.175, 2.178, 23.21], [2.861, 4.268, 17.501], [7.316, 0.376, 16.512], [8.643, 5.682, 21.815], [5.921, 2.179, 21.628], [5.883, 0.429, 23.585], [1.009, 2.057, 19.611], [5.881, 7.435, 23.584], [1.996, 3.897, 19.292], [3.12, 0.927, 14.715], [7.113, 1.791, 18.078], [0.628, 3.931, 23.576], [9.759, 7.43, 22.103], [9.172, 4.816, 13.041], [0.157, 8.868, 17.811], [6.77, 4.203, 18.578], [5.549, 2.303, 19.221], [0.21, 2.36, 16.031], [7.177, 9.177, 23.21], [5.056, 0.367, 16.546], [3.395, 2.181, 21.824], [5.924, 9.175, 21.626], [9.758, 3.93, 22.102], [0.629, 0.43, 23.577], [0.69, 8.056, 14.779], [8.645, 9.179, 21.816], [4.74, 3.973, 20.081], [2.854, 9.855, 16.491], [4.507, 7.433, 22.114], [0.992, 5.312, 17.391], [8.325, 7.428, 23.633], [3.07, 3.93, 23.636], [7.011, 7.244, 19.132], [5.882, 3.933, 23.585], [10.022, 3.897, 20.022], [8.322, 3.93, 23.628], [1.92, 9.179, 23.21], [9.924, 7.544, 19.893], [0.628, 7.43, 23.577], [10.164, 0.356, 20.018], [0.926, 0.342, 15.492], [5.803, 5.628, 19.483], [7.408, 9.598, 18.323], [7.616, 3.486, 16.837], [0.671, 5.674, 21.62], [9.305, 5.835, 18.095], [1.921, 5.678, 23.208], [7.177, 5.68, 23.21], [2.13, 7.284, 19.396], [5.084, 0.442, 19.901], [5.045, 6.529, 14.972], [9.758, 0.431, 22.104], [3.393, 9.183, 21.824], [3.069, 0.431, 23.639], [3.394, 5.682, 21.822], [0.668, 2.178, 21.622], [8.324, 0.429, 23.631], [4.509, 0.431, 22.115], [0.233, 1.997, 17.854], [8.767, 7.923, 18.124], [0.989, 9.377, 19.573], [5.821, 9.118, 19.382], [4.51, 3.933, 22.113], [0.256, 2.949, 13.632], [4.37, 2.304, 15.566], [8.673, 9.205, 16.271], [0.67, 9.176, 21.622], [8.641, 2.18, 21.816], [1.922, 2.18, 23.208], [3.067, 7.43, 23.637], [0.424, 5.535, 19.437], [5.492, 6.893, 13.345], [10.497, 9.272, 15.992], [4.174, 9.896, 16.953], [4.493, 7.451, 19.991], [10.074, 5.423, 16.91], [0.303, 6.804, 15.05], [2.168, 0.431, 19.434], [4.362, 4.509, 15.968], [4.18, 2.642, 17.78], [9.88, 6.57, 16.027], [4.555, 8.959, 17.862], [6.351, 2.45, 15.744], [8.841, 1.176, 13.004], [3.934, 5.957, 18.369], [5.414, 5.354, 15.653], [9.61, 4.154, 16.326], [2.354, 0.201, 15.52], [8.788, 1.692, 16.015], [2.165, 3.062, 16.049], [3.414, 6.954, 19.192]]}, "run_times": ["melt and quench of 2 cells with the learned potential PET-MAD, 64 runs (164 atoms): 2,203 to 5,410 s each on 4 vCPUs (AMD EPYC, Intel Xeon).", "r²SCAN relaxation, 128 runs (164 atoms): 99 to 746 s each on 16 vCPUs (AMD EPYC, Intel Xeon).", "HSE06 single point, 4 runs (164 atoms): 382 to 985 s each on 16 vCPUs (AMD EPYC, Intel Xeon)."]}